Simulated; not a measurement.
{"formula": "MgHf3Rh4", "space_group": "R-3m", "property": "plasma frequency and Fermi velocity", "method": {"name": "r²SCAN", "program": "The DFT code and BoltzTraP2 26.3.1", "known_error": "In our tests on 28 metals, its plasma frequencies missed the measured ones by 13% in the median and were mostly too high, most of all in the magnets Fe and FeSn, at 1.7 and 2.6 times the measured."}, "notes": ["BoltzTraP2 interpolated the bands from 396 irreducible k-points. The sums over the Fermi surface are at 300 K, without spin–orbit coupling. The plasma frequency is Drude's, unscreened. All electrons are taken to have one mean free path λ, which isn't calculated. Correlations that make electrons heavier are left out."], "structure": {"cell": {"a": 4.557, "c": 22.318}, "sites": [["Mg", "3a", 0, 0, 0], ["Hf", "3b", 0, 0, 0.5], ["Hf", "6c", 0, 0, 0.2546], ["Rh", "6c", 0, 0, 0.1283], ["Rh", "6c", 0, 0, 0.3785]], "relaxed_in": "r²SCAN", "starting_structure": "a calculated one from the Alexandria database"}, "values": {"plasma_frequency_eV": 4.98, "rms_fermi_velocity_1e5_m_per_s": 4.68, "resistivity_times_mean_free_path_1e-16_ohm_m2": 9.93, "lowest_plasma_frequency_eV": 4.86, "highest_plasma_frequency_eV": 5.04, "resistivity_times_mean_free_path_along_best_axis_1e-16_ohm_m2": 9.88, "resistivity_times_mean_free_path_along_worst_axis_1e-16_ohm_m2": 10.0}, "ground_state": {"method": "r²SCAN", "program": "dft", "energy_above_hull_meV_per_atom": 26, "magnetic_order": "none"}, "notes_on_the_results": {"notes": ["The plasma frequency is 5.04 eV in the ab plane and 4.86 along c, with a root mean square of 4.98. On their own k-mesh, these sums have 0.73 states per eV and atom at the Fermi level.", "The resistivity times λ is 9.88 × 10⁻¹⁶ Ω m² in the ab plane and 10.0 along c, with a harmonic mean of 9.93."]}, "run_times": {"this_property": ["r²SCAN single point with band energies (8 atoms, 392 k-points, bands at 58 k-points): 16 s on 4 vCPUs (AMD EPYC).", "r²SCAN single point with band energies, 4 runs (8 atoms, 392 k-points): from 10 s (bands at 169 k-points) to 20 s (bands at 396 k-points) on 16 vCPUs (AMD EPYC), summing to 61 s.", "BoltzTraP2, band interpolation and Boltzmann transport, 3 runs (8 atoms, 5 bands): from 4 s (58 irreducible k-points) to 5 s (396 irreducible k-points) on 4 vCPUs (Intel Xeon), summing to 14 s.", "Together these used 18 vCPU-minutes."]}}